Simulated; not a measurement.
{"formula": "Dy2O3", "space_group": "C2/m", "property": "point defect", "of": {"defect": "N on O's site", "site": ["O", "2a", 0, 0, 0]}, "method": {"name": "HSE06 supercell at one k-point, with the atoms held where r²SCAN left them after a search in PBEsol, and corrected for its size", "program": "VASP 6.6.1, with our DFT code for the band gap and the permittivities, and pydefect 0.10.1 for the correction", "known_error": "Only two deep acceptors' levels were checked, which were 0.06 and 0.13 eV deeper than measured."}, "notes": ["The remaining notes are on the crystal's structure and ground state.", "Dy is calculated as trivalent, with its 4f electrons held in the core, so their moment and levels are left out. Its PAW file is pslibrary's, regenerated with an added f projector that was set by agreement with VASP.", "The gap in r²SCAN is usually too narrow, but the 4f levels that are left out, above all Pr's and Tb's, can really lie inside a wide gap, and make the real one narrower still."], "caution": "Some of these results are doubtful; see the notes after them.", "values": {"host_band_gap_eV": 5.56, "stable_charges": [3, 0, -1], "further_charges_may_be_stable": true, "transition_levels": [{"charges": "+3/0", "above_valence_band_eV": 1.5, "below_conduction_band_eV": 4.06}, {"charges": "0/-1", "above_valence_band_eV": 1.98, "below_conduction_band_eV": 3.58}]}, "structure": {"cell": {"a": 13.91, "b": 3.486, "c": 8.596, "beta": 100.07}, "sites": [["Dy", "4i", 0.135, 0, 0.487], ["Dy", "4i", 0.1907, 0, 0.1373], ["Dy", "4i", 0.4669, 0, 0.1869], ["O", "2a", 0, 0, 0], ["O", "4i", 0.0287, 0, 0.6564], ["O", "4i", 0.2941, 0, 0.3764], ["O", "4i", 0.3251, 0, 0.0299], ["O", "4i", 0.3721, 0, 0.7175]], "relaxed_in": "r²SCAN", "starting_structure": "a calculated one from the Open Quantum Materials Database"}, "ground_state": {"method": "r²SCAN", "program": "our DFT code", "energy_above_hull_meV_per_atom": 27, "magnetic_order_without_4f_moments": "none"}, "notes_on_the_results": {"notes": ["Charges from +3 to −1 were calculated, in a supercell of 75 atoms whose images lie 10.2 Å apart. There, at one mean-value k-point, away from Γ, VASP relaxed 17 defect structures with PBEsol, and then, with r²SCAN, the best at each charge that the defect held. A relaxation stops, often at its first step in the second functional, once it is predicted to gain under 4 meV more in the first or 8 meV in the second, and that gain is counted. One that runs out of steps may have up to 50 meV left. The size correction (after Kumagai and Oba) uses a static permittivity of 18 to 28 by axis. Of three sites it is on the one that is lowest at a charge of −1, by 0.44 and 0.56 eV in PBEsol. Its other charges were started only there, and on another site its levels may differ. Of the five sites that O has, only three were calculated.", "VASP then ran HSE06 on five of the defect's structures and on the perfect cell, with the atoms held. Those are the states that were stable in r²SCAN or might become so, and the hybrid hasn't tested any other charge. The valence-band top is the perfect cell's highest level, moved by r²SCAN's step from its k-point to the true top, and the gap of 5.6 eV is HSE06's by our DFT code. The 4f electrons of Dy are held in the core, so any band edge, level or trapping that they would bring is left out.", "As the Fermi level rises through the gap, the defect's charge goes from +3 to 0, then −1. (+3/0) lies 1.50 eV above the valence-band top and 4.06 eV below the conduction-band bottom. It takes more than one electron at once (negative U), and there the charge +2 lies 0.28 eV higher and +1 lies 0.31 eV higher. (0/−1) lies 1.98 eV above the valence-band top and 3.58 eV below the conduction-band bottom.", "Counting from the valence-band top, the study from r²SCAN's energies, in the same gap, has (+3/0) at 1.30 eV; (0/−1) at 2.04 eV.", "At a charge of −1, it has 6 Dy at 2.42 to 2.63 Å, where O had 6 Dy at 2.47 to 2.71 Å. At a charge of 0, with one unpaired electron and 77% of the atoms' spin on one N, it has 6 Dy at 2.50 to 2.73 Å and 6 O at 3.02 to 3.05 Å, where O had 6 Dy at 2.47 to 2.71 Å and 6 O at 3.04 Å. At a charge of +3, it has 2 O at 1.48 Å and 3 Dy at 2.21 to 2.58 Å, where O had 6 Dy at 2.47 to 2.71 Å (of which 3 Dy are now 3.71 to 4.28 Å away), and lies 1.7 Å off the site.", "No charge more positive than +3 was calculated, though it may reach one, so a level may be missing. Only the nearest neighbours are listed, so longer bonds may be left out.", "HSE06 often makes so wide a gap too narrow, by a few tenths of an eV or, in the widest, by over 2 eV, so levels may lie further from one edge or both than is given, and one just inside the true gap may be missed.", "The remaining notes are on the crystal's structure and ground state.", "The crystal lies 27 meV per atom above another structure of this formula, one from the Materials Project in space group Ia-3."]}, "run_times": {"this_property": ["Our DFT code, r²SCAN single point (15 atoms, 60 k-points): 9 s on 4 vCPUs (AMD EPYC).", "Our DFT code, HSE06 single point with band energies (15 atoms, 36 k-points, bands at 4 k-points): 94 s on 16 vCPUs (AMD EPYC).", "Our DFT code, r²SCAN single point with band energies (15 atoms, 108 k-points, bands at 4 k-points): 11 s on 4 vCPUs (AMD EPYC).", "Our DFT code, r²SCAN DFPT Γ-point phonons, permittivity and Born charges with their ground state (15 atoms, 60 k-points, 80-point k-mesh for the field's response in a reduced basis, 192-point k-mesh for the sum of the electric susceptibility): 12 min on 16 vCPUs (Intel Xeon).", "pydefect, finite-size charge corrections, 23 runs: 2 to 3 s each on 4 vCPUs, summing to 57 s.", "Its runs, timed or not, include those on the perfect crystal, and the semilocal search for the defect's structures."]}}